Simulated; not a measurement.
{"formula": "Ga2Al4O9", "space_group": "P-3c1", "property": "pair of antisites", "of": {"defect": "Al and Ga on each other's sites", "charge": 0}, "method": {"name": "r²SCAN supercell, relaxed in a fixed cell", "program": "dft", "known_error": "It wasn't checked against measurement; in our tests larger cells changed it by up to 0.52 eV, and may change it by more where the two atoms aren't neighbours or leave their sites."}, "notes": ["Two nearby atoms of unlike elements, from among Al and Ga, were exchanged in a supercell of 120 atoms that repeats every 9.7 Å, and all atoms were relaxed in the fixed cell.", "Only the neutral defect was calculated, though in a crystal with a gap a charged one may cost less.", "An element's sites are numbered in the order in which the structure lists them.", "The remaining notes are on the crystal's structure and ground state.", "The gap in r²SCAN is typically 20 to 30% too narrow, by our tests."], "structure": {"cell": {"a": 4.835, "c": 13.152}, "sites": [["Ga", "4c", 0, 0, 0.1448], ["Al", "4d", "1/3", "2/3", 0.018], ["Al", "4d", "1/3", "2/3", 0.3142], ["O", "6f", 0.3159, 0, 0.25], ["O", "12g", 0.0275, 0.3713, 0.918]], "relaxed_in": "r²SCAN", "starting_structure": "a calculated one from the Alexandria database"}, "values": {"energy_to_exchange_two_nearby_atoms_eV": 0.02}, "ground_state": {"method": "r²SCAN", "program": "dft", "energy_above_hull_meV_per_atom": 14, "magnetic_order": "none"}, "notes_on_the_results": {"notes": ["The cheapest pair is Al2–Ga (2.84 Å), whose exchange takes 0.02 eV.", "The mean distance to the atoms that were nearest to each site goes from 1.93 to 1.99 Å with Ga on Al2's site (6 O, which end at 1.90 to 2.07 Å) and from 1.99 to 1.93 Å with Al on Ga's site (6 O).", "The crystal's gap in r²SCAN is 5.56 eV, and the swap leaves no level deep in it, and no free electrons or holes.", "A learned potential (PET-OMat) gave DFT its first guesses, and found no other low minimum by pushing the atoms around this pair, leaving aside any in which it goes back. Also relaxed: Al1–Ga (3.25 Å), 0.06 eV higher; Al1–Ga (3.52 Å), 0.09 eV higher."]}, "run_times": {"this_property": ["The learned potential PET-OMat, relaxations of a supercell with an antisite pair (120 atoms, 3 defect positions): 38 s on 16 vCPUs (Intel Xeon).", "r²SCAN relaxation in a fixed cell, 4 runs (120 atoms, 9 k-points): from 37 s (4 steps) to 45 s (5 steps) on 16 vCPUs (AMD EPYC), summing to 2.6 min.", "r²SCAN single point, 9 runs (120 atoms): from 38 s to 72 s (both of those: 9 k-points, spin-polarised) on 16 vCPUs (AMD EPYC), summing to 8.4 min.", "r²SCAN single point (30 atoms, 72 k-points): 12 s on 4 vCPUs (AMD EPYC).", "r²SCAN single point (30 atoms, 36 k-points): 9 s on 4 vCPUs (Intel Xeon 6975P-C).", "Together these used 3.1 vCPU-hours.", "Its runs, timed or not, include those on the perfect crystal."]}}